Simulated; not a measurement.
{"formula": "Ag7NbS6", "space_group": "Pc", "property": "refractive index and optical absorption", "method": {"name": "r²SCAN by independent particles, moved to HSE06's gap, without excitons, local fields, phonons or spin–orbit coupling", "program": "dft", "known_error": "In our tests on 54 crystals with direct gaps over 1.2 eV, it missed the refractive index measured below the gap by 3% on average, while Abbe numbers were about a quarter too high, and absorption near the edge was often only half the measured."}, "notes": ["The onsets share the error of HSE06's gap. In our tests on nine compounds of Cu with an early transition metal, HSE06 was usually too wide, by 0.3 eV on average, and in two such oxides of Ag it was within 0.25.", "The remaining notes are on the crystal's structure and ground state.", "r²SCAN puts Cu's and Ag's filled d levels too high, so such a compound's gap is typically 0.6 to 1.1 eV too narrow, and can close."], "caution": "Some of these results are doubtful; see the notes after them.", "values": {"refractive_index_at_long_wavelengths": 2.77, "electronic_permittivity": 7.65, "refractive_index_at_589_nm": 3.19, "refractive_index_at_589_nm_by_polarisation": {"along b": 3.16, "nearly perpendicular to the bc plane": 3.2, "at 6° from c": 3.22}, "birefringence_at_long_wavelengths": 0.039, "birefringence_at_589_nm": 0.055, "abbe_number": null, "onset_of_direct_absorption_at_1_per_μm_eV": 2.15, "onset_above_band_gap_eV": 0.39, "onset_of_direct_absorption_at_10_per_μm_eV": 2.51, "direct_absorption_at_589_nm_per_μm": 0.78, "efficiency_of_an_ideal_solar_cell_0.5_μm_thick_by_direct_absorption_percent": 18.8}, "structure": {"cell": {"a": 7.598, "b": 7.315, "c": 13.208, "beta": 125.82}, "sites": [["Ag", "2a", 0, 0.0079, 0], ["Ag", "2a", 0.1468, 0.417, 0.7854], ["Ag", "2a", 0.3162, 0.4511, 0.6336], ["Ag", "2a", 0.4024, 0.16, 0.2181], ["Ag", "2a", 0.416, 0.0613, 0.9904], ["Ag", "2a", 0.6742, 0.1464, 0.7293], ["Ag", "2a", 0.7911, 0.3722, 0.9389], ["Nb", "2a", 0.6815, 0.2569, 0.5015], ["S", "2a", 0.1736, 0.2915, -0.0099], ["S", "2a", 0.3077, 0.2479, 0.3751], ["S", "2a", 0.4223, 0.2085, 0.782], ["S", "2a", 0.808, 0.2722, 0.3776], ["S", "2a", 0.765, 0.4846, 0.118], ["S", "2a", 0.8312, 0.0017, 0.6318]], "relaxed_in": "r²SCAN", "starting_structure": "a calculated one from the Materials Project"}, "ground_state": {"method": "r²SCAN", "program": "dft", "energy_above_hull_meV_per_atom": 29, "magnetic_order": "none"}, "notes_on_the_results": {"notes": ["Every transition is moved up by 0.57 eV, which makes the least direct gap 1.76 eV, as in HSE06. That is also its band gap.", "The transition across r²SCAN's least direct gap, at Γ, is weak: its Kane energy 2|p|²/m is 0.31 eV, as a mean over polarisations. The first transition at that point whose mean Kane energy is 1 eV or more lies 0.63 eV higher.", "Direct absorption that is under 1 per μm, but can still matter in a thick piece, begins at the least direct gap of 1.76 eV.", "Some polarisation reaches 1 per μm at 1.89 eV, and at 2.26 eV all of them do, a spread of 0.36 eV. The first polarisation lies along b and the last at 60° from c, 90° apart.", "Up to 9 eV, the mean ε₂, smoothed, has peaks of 8.7 at 4.1 eV and 8.0 at 5.4 eV.", "Light of 589 nm lies above the direct gap, so the index there is the real part of a complex one, which we haven't tested and which can change fast with the wavelength. The mean index rises by 0.5319 from 656 to 486 nm, for an Abbe number of 4.1, which doesn't count, since the crystal absorbs at or near those wavelengths.", "Sunlight (AM1.5G) offers 20.9 mA/cm² above the band gap of 1.76 eV, of which a film 500 nm thick on a mirror, with no reflection at its front, absorbs 14.1. With only the radiative loss of a perfect absorber with that gap, a film's efficiency would be 18.8%.", "The remaining notes are on the crystal's structure and ground state.", "The crystal's relaxation moved far from the starting structure."]}, "run_times": {"this_property": ["HSE06 single point with band energies (28 atoms, 24 k-points, bands at 4 k-points): 64 s on 32 vCPUs (AMD EPYC).", "r²SCAN single point with independent-particle optics, 2 runs (28 atoms, 36 k-points): 52 s (1 k-point for the optics, 50 empty bands) and 14 min (123 empty bands) on 16 vCPUs (AMD EPYC).", "Together these used 4.4 vCPU-hours."]}}